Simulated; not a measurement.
{"formula": "Zr4In5Al2", "space_group": "P2/m", "property": "orbital make-up of the electronic states", "method": {"name": "r²SCAN, with Löwdin's projections of the states", "program": "our DFT code", "known_error": "In our tests on 61 crystals, our DFT code and VASP agreed within 0.05 eV on a centre and 1 point on a share nine times in ten, but another choice of orbitals often changes a share by 10 to 60% of itself, and typically moves a centre by 0.1 eV, or by 0.3 for an early metal's d and 0.7 for a metal's p."}, "notes": ["Our DFT code projects the states on free atoms' orbitals, made orthogonal by Löwdin's method, and our own script averages over energy, so counts and shares are approximate.", "A shell's centre is the mean energy of the middle 80% of its filled states, over all its element's atoms, and its marks are the means around their 10% and 90% points. Its count includes its share of the bonds, so a formally empty shell has one too.", "Energies are from the Fermi level, and states are counted down to −17 eV. A shell may have gaps between its marks, so its centre is a mean and needn't be a level. Weight in a distant band can pull a mark far out, and the centre too.", "Densities of states are of both spins, and are converged to about 5%, except beside narrow peaks and in dips. Those at the Fermi level are averaged over about 0.1 eV, so beside a steep edge they take in its tail.", "The rest of the states lies in shells that aren't named, such as most elements' outer s, or in no orbital, as between the atoms. Most metals' empty p shells aren't projected on, so their neighbours' counts and shares take in part of that weight.", "These states are calculated without spin–orbit coupling, which would split In 5p."], "caution": "The crystal's structure or ground state is in some doubt; see the notes after the results.", "structure": {"cell": {"a": 7.573, "b": 3.189, "c": 9.674, "beta": 94.37}, "sites": [["Zr", "2m", 0.2352, 0, 0.5554], ["Zr", "2m", 0.3294, 0, 0.1236], ["In", "1b", 0, 0.5, 0], ["In", "2n", 0.0626, 0.5, 0.3061], ["In", "2n", 0.3187, 0.5, 0.8402], ["Al", "2n", 0.4399, 0.5, 0.3691]], "relaxed_in": "r²SCAN", "starting_structure": "a calculated one from the Alexandria database"}, "values": {"filled_shells": {"Zr 4d": {"electrons_per_atom": 3.2, "centre_eV": -1.98, "lower_mark_eV": -5.3, "upper_mark_eV": -0.5}, "In 5s": {"electrons_per_atom": 1.0, "centre_eV": -6.22, "lower_mark_eV": -8.8, "upper_mark_eV": -2.8}, "In 5p": {"electrons_per_atom": 2.2, "centre_eV": -3.16, "lower_mark_eV": -7.2, "upper_mark_eV": -0.9}, "Al 3p": {"electrons_per_atom": 2.2, "centre_eV": -3.39, "lower_mark_eV": -7.1, "upper_mark_eV": -1.2}}, "states_at_the_fermi_level_per_eV_per_atom": 0.52, "mean_states_per_eV_per_atom_in_ranges_from_the_fermi_level": {"−1.5 to 0 eV": 0.56, "−0.3 to 0 eV": 0.4, "0 to 0.3 eV": 0.5, "0 to 1.5 eV": 0.66}, "shares_at_the_fermi_level_percent": {"Zr 4d": 70, "In 5p": 16, "Al 3p": 6, "In 5s": 2, "the rest": 6}, "states_at_the_fermi_level_per_eV_per_atom_of_its_element": {"Zr 4d": 1.0, "In 5s": 0.022, "In 5p": 0.18, "Al 3p": 0.17}}, "ground_state": {"method": "r²SCAN", "program": "our DFT code", "energy_above_hull_meV_per_atom": 45, "magnetic_order": "ferromagnetic", "kind_of_order_is_decided_in_this_method": false}, "notes_on_the_results": {"notes": ["Within 1.5 eV of the Fermi level the density of states, per eV and atom and averaged over about 0.1 eV, is highest (0.88) at +1.00 eV. Within 1.5 eV of the Fermi level it is lowest (0.31) at −0.40 eV.", "The remaining notes are on the crystal's structure and ground state.", "The magnetic order is undecided, since the lowest states are too close to rank with confidence. DFT often gives a metal weak moments that the real one lacks, so this one's may not be real."]}, "run_times": {"this_property": ["Our DFT code, r²SCAN single point with density of states (11 atoms, 220 k-points, 1,323-point k-mesh for the density of states, spin-polarised): 92 s on 16 vCPUs (AMD EPYC)."]}}